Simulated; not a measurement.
{"formula": "Ca2Ir3Ga9", "space_group": "C2/c", "property": "Mössbauer parameters", "of": {"nucleus": "193Ir"}, "method": {"name": "r²SCAN", "program": "dft", "known_error": "These runs use's own PAW data, which differ from the ground state's."}, "notes": ["Spin–orbit coupling is left out, which can move the gradients at and beside Ir. In our tests it moved some heavy elements' by next to nothing, and Bi's in Bi₂Se₃ by over half."], "caution": "Some of these results are doubtful; see the notes after them.", "structure": {"cell": {"a": 12.994, "b": 7.472, "c": 10.598, "beta": 114.04}, "sites": [["Ca", "8f", 0.1676, 0.0832, 0.2496], ["Ir", "4c", 0.25, 0.25, 0], ["Ir", "8f", 0.0861, 0.2419, 0.5003], ["Ga", "4e", 0, 0.3734, 0.25], ["Ga", "8f", 0.059, 0.0871, 0.9263], ["Ga", "8f", 0.1029, 0.4175, 0.064], ["Ga", "8f", 0.1031, 0.3144, 0.7488], ["Ga", "8f", 0.224, 0.4183, 0.4281]], "relaxed_in": "r²SCAN", "starting_structure": "a calculated one from the Alexandria database"}, "values": {"sites": {"Ir1": {"isomer_shift_mm_per_s": -0.15, "quadrupole_splitting_mm_per_s": -0.89, "Vzz_1e21_V_per_m2": -5.43, "asymmetry": 0.6, "Vzz_axis": "at 53° to its shortest bond (to Ga)"}, "Ir2": {"isomer_shift_mm_per_s": -0.13, "quadrupole_splitting_mm_per_s": -0.49, "Vzz_1e21_V_per_m2": -2.94, "asymmetry": 0.68, "Vzz_axis": "at 78° to its shortest bond (to Ga)"}}, "mean_isomer_shift_mm_per_s": -0.14}, "ground_state": {"method": "r²SCAN", "program": "dft", "energy_above_hull_meV_per_atom": 0, "magnetic_order": "none"}, "notes_on_the_results": {"notes": ["The parameters are for atoms at rest. Velocities are for the γ ray of 73 keV. The splitting has the sign of eQVzz, for the ground level's tabulated quadrupole moment Q of +751 mb (Stone, IAEA, INDC(NDS)-0833, 2021). A site's number counts its element's sites in the structure's order.", "At Ir1, a coarser mesh of k-points changes the quadrupole splitting by 0.07 mm/s.", "At Ir2, a coarser mesh of k-points changes the quadrupole splitting by 0.03 mm/s.", "By Löwdin's projections in the DFT code, Ir1's d orbitals hold 8.13 electrons, and dxy + dx²−y² − (dxz + dyz)/2 − dz² is +0.06, with z along the axis of Vzz; Ir2's d orbitals hold 8.11 electrons, and dxy + dx²−y² − (dxz + dyz)/2 − dz² is +0.02, with z along the axis of Vzz. These counts move charge from anions to cations, so they compare only between sites with like neighbours, and to about 0.03 electron. A positive imbalance makes Vzz more positive, but uneven p orbitals, which aren't counted, often outweigh it.", "The isomer shift is against Ir metal, from the density at the nucleus by a straight line that is fitted to the measured shifts of 7 sites. So few sites make the known error itself unsure, and five of them are complex ions, which we calculated in salts of our own choice."]}, "run_times": {"this_property": ["r²SCAN single point with electric field gradients (28 atoms, 240 k-points): 82 s on 16 vCPUs (Intel Xeon).", "r²SCAN single point with electric field gradients on a coarser k-mesh as a check (28 atoms, 144 k-points): 62 s on 4 vCPUs (Intel Xeon).", "r²SCAN single point (28 atoms, 192 k-points): 86 s on 16 vCPUs (Intel Xeon).", "Together these used 49 vCPU-minutes."]}}